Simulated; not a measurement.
{"formula": "ZrO2", "space_group": "P4_2/mnm", "property": "relaxed structure and formation energy", "method": {"name": "r²SCAN", "program": "dft", "known_error": "On oxides and halides in our tests, it missed measured formation enthalpies by 0.07 eV per atom and volumes by 1% on average. Its competing phases and elements may have used any of our builds. Put on one zero, their energies agreed within 0.13 meV per atom in nine of ten, but about one magnetic run in fifty ended in another state."}, "notes": ["A learned potential took the relaxation's first steps, and DFT finished it. No distortion of lower symmetry was looked for, except any that an order of spins or orbitals brings, so the crystal may be unstable against one.", "The hull is built from a list of measured and predicted phases of these elements, in the same method. Most of those were relaxed by a learned potential and then loosely by DFT, which in a few left the potential's cell as it was.", "In our tests the cohesive energies of 22 transition metals missed by 0.4 eV per atom on average, and a compound carries its elements' errors in proportion.", "The formation energy is relative to ω-Zr (lower in r²SCAN than its usual form) and O₂ molecules.", "The gap in r²SCAN is typically 20 to 30% too narrow, by our tests."], "caution": "Some of these results are doubtful; see the notes after them.", "values": {"formation_energy_eV_per_atom": -3.68, "energy_above_hull_meV_per_atom": 62, "cohesive_energy_eV_per_atom": 7.47, "band_gap_eV": 4.13, "gap_is_direct": true, "least_direct_gap_eV": 4.13, "density_g_per_cm3": 5.3, "volume_Å3_per_atom": 12.86, "magnetic_order": "none", "dimensions_of_bonding": 3, "is_polar": false, "nearest_neighbours_Å": {"Zr–O": 2.1}, "neighbours": {"Zr": "6 O (2 at 2.10 and 4 at 2.11 Å) [ZrO₆ octahedron, angles 79 to 101°]", "O": "3 Zr (1 at 2.10 and 2 at 2.11 Å)"}, "shortest_distances_of_other_pairs_Å": {"Zr–Zr": 3.26}, "lowest_mixture_of_other_formulas": [{"formula": "Zr7O13", "space_group": "P-1", "share_of_atoms": 0.952, "formation_energy_eV_per_atom": -3.545, "structure_is_by_analogy": true}, {"formula": "O2", "space_group": "C2/m", "share_of_atoms": 0.048, "formation_energy_eV_per_atom": -0.028, "structure_is_from": "the Materials Project"}], "energy_above_that_mixture_meV_per_atom": -303}, "measured": ["Measured on ZrO2 (P21/c): band gap 5.5 eV.", "Measured on ZrO2 (phase not stated): band gap 5.7 eV (approximate).", "Measured on ZrO2 (phase not stated): band gap 5.8 eV (gate oxide).", "Measured on ZrO2 (phase not stated): cohesive energy 7.7 eV per atom (heat of atomization, solid oxide).", "Measured on ZrO2 (phase not stated): cohesive energy 7.573 eV per atom (heats of formation).", "Measured on ZrO2 (P21/c): cohesive energy 7.59 eV per atom (atomization enthalpy at 298 K, from measured heats, thermochemical cycle).", "Measured on ZrO2 (α, P21/c): density 5.68 g/cm³.", "Measured on ZrO2 (monoclinic, P21/c): density 5.7 g/cm³ (given as specific gravity).", "Measured on ZrO2 (phase not stated): formation enthalpy -1080 kJ/mol (298 K).", "Measured on ZrO2 (monoclinic, P21/c): formation enthalpy -1100.6 kJ/mol (298 K).", "Measured on ZrO2 (monoclinic, P21/c): formation enthalpy -1100 kJ/mol (298 K).", "Measured on ZrO2 (monoclinic, P21/c): smallest direct gap 5.3 eV (electron energy loss spectroscopy).", "Measured on ZrO2 (P21/c): volume 11.73 Å³/atom (298 K, diffraction).", "Measured on ZrO2 (P21/c): volume 11.72 Å³/atom (diffraction)."], "structure": {"cell": {"a": 4.868, "c": 3.257}, "sites": [["Zr", "2a", 0, 0, 0], ["O", "4f", 0.3057, 0.3057, 0]], "relaxed_in": "r²SCAN", "before_relaxation": {"source": "a calculated one from the Open Quantum Materials Database", "space_group": "P4_2/mnm", "cell": {"a": 4.897, "c": 3.267}, "sites": [["Zr", "2a", 0, 0, 0], ["O", "4f", 0.3057, 0.3057, 0]]}}, "notes_on_the_results": {"notes": ["Through its 6 O, Zr shares edges with 2 Zr, and corners with 8 Zr (Zr–O–Zr 129°).", "The crystal lies 62 meV per atom above another structure of this formula, a measured one (COD 2300296) in space group P2_1/c. That structure has a formation energy of −3.742 eV per atom and 11.8 Å³ per atom, and is listed with 12 atoms in its primitive cell. On its own mesh of k-points, that structure's gap is 4.2 eV in r²SCAN.", "No moments survive from a start with parallel spins.", "The band gap is direct, at Γ."]}, "run_times": {"relaxation_and_ground_state": ["The learned potential PET-MAD, first guess at the structure, which DFT may not use (6 atoms): 11 s on 4 vCPUs (Intel Xeon).", "r²SCAN single point, 2 runs (6 atoms): 5 s (504 k-points) and 7 s (175 k-points, spin-polarised) on 4 vCPUs (Intel Xeon).", "r²SCAN relaxation (6 atoms, 175 k-points, 4 steps): 4 s on 4 vCPUs (Intel Xeon).", "r²SCAN single point with band energies, 2 runs (6 atoms, 175 k-points): 4 s (bands at 93 k-points) and 5 s (bands at 24 k-points) on 4 vCPUs (Intel Xeon).", "Together these used 2.4 vCPU-minutes."]}}